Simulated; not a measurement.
{"formula": "HgAl2S4", "space_group": "Fd-3m", "property": "effective masses", "method": {"name": "r²SCAN without spin–orbit coupling or phonons, as the bare bands' conductivity masses, averaged over each edge's carriers at 300 K", "program": "The DFT code and BoltzTraP2 26.3.1", "known_error": "In our tests against HSE06 with spin–orbit coupling, r²SCAN's mean masses were 8% off for the electrons of 12 semiconductors and 13% off for the holes of nine, which were mostly too light."}, "notes": ["The distance to the next band is the least at one k-point, among the states within 0.1 eV of the edge.", "Spin–orbit coupling on its heavy atoms can change the masses markedly.", "Spin–orbit coupling splits a degenerate valence top, and in our tests on nine cubic crystals made the holes' density-of-states mass 1.8 times lighter.", "The remaining notes are on the crystal's structure and ground state.", "A real form can lie above another if it is made at high pressure or temperature. DFT can also misrank two forms, as r²SCAN puts rutile above anatase, and hcp Co above bcc.", "The gap in r²SCAN is typically 20 to 30% too narrow, by our tests."], "caution": "The crystal's structure or ground state is in some doubt; see the notes after the results.", "values": {"electron_mass_mₑ": 0.17, "electron_density_of_states_mass_mₑ": 0.16, "effective_density_of_conduction_states_at_300_K_per_cm3": 1.6e+18, "conduction_bottom_at": "Γ", "distance_to_the_next_conduction_band_eV": 0.37, "hole_mass_mₑ": 0.7, "hole_density_of_states_mass_mₑ": 4.7, "effective_density_of_valence_states_at_300_K_per_cm3": 2.5e+20, "valence_top_at": "Γ", "distance_to_the_next_valence_band_eV": 0.0}, "structure": {"origin_choice": 2, "cell": {"a": 10.318}, "sites": [["Hg", "8a", 0.125, 0.125, 0.125], ["Al", "16d", 0.5, 0.5, 0.5], ["S", "32e", 0.265, 0.265, 0.265]], "relaxed_in": "r²SCAN", "starting_structure": "a calculated one from the Materials Project"}, "ground_state": {"method": "r²SCAN", "program": "dft", "energy_above_hull_meV_per_atom": 19, "magnetic_order": "none"}, "notes_on_the_results": {"notes": ["Three bands meet at the valence top.", "The remaining notes are on the crystal's structure and ground state.", "The crystal lies 19 meV per atom above another structure of this formula, a measured one (COD 1537365) in space group I-4."]}, "run_times": {"this_property": ["r²SCAN single point with band energies, 2 runs (14 atoms, 4×4×4 k-mesh): 5 s (bands at 1 k-point) and 8 s (bands at 16 k-points) on 4 vCPUs (AMD EPYC).", "r²SCAN single point with band energies, 5 runs (14 atoms, 4×4×4 k-mesh): from 8 s (bands at 84 k-points) to 17 s (bands at 320 k-points) on 16 vCPUs (AMD EPYC), summing to 61 s.", "BoltzTraP2, band interpolation and Boltzmann transport (14 atoms, 6 bands, 565 irreducible k-points): 15 s on 4 vCPUs (AMD EPYC).", "Together these used 18 vCPU-minutes."]}}